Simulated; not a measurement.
{"formula": "Cu8AuSe6", "space_group": "R-3", "property": "orbital make-up of the electronic states", "method": {"name": "r²SCAN, with Löwdin's projections of the states", "program": "our DFT code", "known_error": "In our tests on 61 crystals, our DFT code and VASP agreed within 0.05 eV on a centre and 1 point on a share nine times in ten, but another choice of orbitals often changes a share by 10 to 60% of itself, and typically moves a centre by 0.1 eV, or by 0.3 for an early metal's d and 0.7 for a metal's p."}, "notes": ["Our DFT code projects the states on free atoms' orbitals, made orthogonal by Löwdin's method, and our own script averages over energy, so counts and shares are approximate.", "A shell's centre is the mean energy of the middle 80% of its filled states, over all its element's atoms, and its marks are the means around their 10% and 90% points. Its count includes its share of the bonds, so a formally empty shell has one too.", "Energies are from the Fermi level, and states are counted down to −12 eV, or −17 for Se 4p. A shell may have gaps between its marks, so its centre is a mean and needn't be a level. Weight in a distant band can pull a mark far out, and the centre too.", "Densities of states are of both spins, and are converged to about 5%, except beside narrow peaks and in dips. Those at the Fermi level are averaged over about 0.1 eV, so beside a steep edge they take in its tail.", "The rest of the states lies in shells that aren't named, such as most elements' outer s, or in no orbital, as between the atoms. Most metals' empty p shells aren't projected on, so their neighbours' counts and shares take in part of that weight.", "These states are calculated without spin–orbit coupling, which would split Au 5d and Se 4p."], "structure": {"cell": {"a": 6.736, "c": 20.813}, "sites": [["Cu", "6c", 0, 0, 0.4352], ["Cu", "18f", 0.024, 0.2673, 0.142], ["Au", "3a", 0, 0, 0], ["Se", "18f", 0.0057, 0.6557, 0.409]], "relaxed_in": "r²SCAN", "starting_structure": "a calculated one from the Alexandria database"}, "values": {"filled_shells": {"Cu 3d": {"electrons_per_atom": 9.7, "centre_eV": -2.74, "lower_mark_eV": -4.3, "upper_mark_eV": -1.5}, "Au 5d": {"electrons_per_atom": 9.5, "centre_eV": -4.35, "lower_mark_eV": -5.9, "upper_mark_eV": -2.4}, "Se 4p": {"electrons_per_atom": 4.7, "centre_eV": -3.66, "lower_mark_eV": -6.1, "upper_mark_eV": -0.7}}, "states_at_the_fermi_level_per_eV_per_atom": 0.45, "mean_states_per_eV_per_atom_in_ranges_from_the_fermi_level": {"−1.5 to 0 eV": 0.65, "−0.3 to 0 eV": 0.42, "0 to 0.3 eV": 0.47, "0 to 1.5 eV": 0.15}, "shares_at_the_fermi_level_percent": {"Se 4p": 57, "Cu 3d": 28, "Au 5d": 9, "the rest": 6}, "states_at_the_fermi_level_per_eV_per_atom_of_its_element": {"Cu 3d": 0.24, "Au 5d": 0.59, "Se 4p": 0.65}}, "ground_state": {"method": "r²SCAN", "program": "our DFT code", "energy_above_hull_meV_per_atom": 86, "magnetic_order": "none"}, "notes_on_the_results": {"notes": ["Within 1.5 eV of the Fermi level the density of states, per eV and atom and averaged over about 0.1 eV, is highest (0.99) at −1.30 eV. Within 1.5 eV of the Fermi level it is lowest (0.003) at +0.80 eV."]}, "run_times": {"this_property": ["Our DFT code, r²SCAN single point with density of states (15 atoms, 7×7×7 k-mesh, 12×12×12 k-mesh for the density of states): 99 s on 16 vCPUs (Intel Xeon)."]}}